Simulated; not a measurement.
{"formula": "C12H16O4", "space_group": "P-1", "property": "orbital make-up of the electronic states", "method": {"name": "r²SCAN+rVV10, with Löwdin's projections of the states", "program": "our DFT code", "known_error": "In our tests on 61 crystals, our DFT code and VASP agreed within 0.05 eV on a centre and 1 point on a share nine times in ten, but another choice of orbitals often changes a share by 10 to 60% of itself, and typically moves a centre by 0.1 eV, or by 0.3 for an early metal's d and 0.7 for a metal's p."}, "notes": ["Our DFT code projects the states on free atoms' orbitals, made orthogonal by Löwdin's method, and our own script averages over energy, so counts and shares are approximate.", "A shell's centre is the mean energy of the middle 80% of its filled states, over all its element's atoms, and its marks are the means around their 10% and 90% points. Its count includes its share of the bonds, so a formally empty shell has one too.", "What a shell has below the lowest energy that is counted, as in the 2s bands of N, O and F, is left out, so its count can be short.", "Energies are from the valence-band top, and states are counted down to −12 eV. A shell may have gaps between its marks, so its centre is a mean and needn't be a level. Weight in a distant band can pull a mark far out, and the centre too.", "The shares of the highest filled and the lowest empty state are means over any states that are degenerate with them. Those within 0.3 eV can differ, since a flatter band nearby can outweigh that state.", "The rest of the states lies in shells that aren't named, such as most elements' outer s, or in no orbital, as between the atoms.", "The remaining notes are on the crystal's structure and ground state.", "In a crystal of molecules, the gap in r²SCAN+rVV10 was typically 35 to 45% narrower than by G₀W₀ in our tests."], "structure": {"cell": {"a": 6.317, "b": 6.485, "c": 7.579, "alpha": 70.6, "beta": 76.05, "gamma": 67.42}, "sites": [["C", "2i", 0.0562, 0.2714, 0.3885], ["C", "2i", 0.1012, 0.218, 0.5824], ["C", "2i", 0.2523, 0.6151, 0.7939], ["C", "2i", 0.2993, 0.2176, 0.6163], ["C", "2i", 0.3579, 0.1876, 0.8035], ["C", "2i", 0.4397, 0.3812, 0.806], ["H", "2i", 0.0386, 0.8038, 0.3052], ["H", "2i", 0.1095, 0.606, 0.9068], ["H", "2i", 0.213, 0.1724, 0.9146], ["H", "2i", 0.3235, 0.7421, 0.7986], ["H", "2i", 0.4306, 0.2436, 0.4966], ["H", "2i", 0.4204, 0.6021, 0.3093], ["H", "2i", 0.5024, 0.0246, 0.8343], ["H", "2i", 0.5101, 0.3325, 0.9379], ["O", "2i", 0.1663, 0.7014, 0.6135], ["O", "2i", 0.1942, 0.2967, 0.2467]], "relaxed_in": "r²SCAN+rVV10", "starting_structure": "a measured one from the Crystallography Open Database"}, "values": {"filled_shells": {"C 2p": {"electrons_per_atom": 2.8, "centre_eV": -4.28, "lower_mark_eV": -8.4, "upper_mark_eV": -0.9}, "H 1s": {"electrons_per_atom": 0.7, "centre_eV": -4.57, "lower_mark_eV": -9.1, "upper_mark_eV": -1.7}, "O 2p": {"electrons_per_atom": 4.5, "centre_eV": -3.13, "lower_mark_eV": -7.3, "upper_mark_eV": -0.4}}, "shares_within_0.3_eV_of_the_valence_band_top_percent": {"C 2p": 67, "O 2p": 26, "H 1s": 6, "the rest": 1}, "shares_within_0.3_eV_of_the_conduction_band_bottom_percent": {"C 2p": 75, "O 2p": 16, "H 1s": 4, "the rest": 5}, "shares_of_the_highest_filled_state_percent": {"C 2p": 76, "O 2p": 18, "H 1s": 5, "the rest": 1}, "shares_of_the_lowest_empty_state_percent": {"C 2p": 73, "O 2p": 18, "H 1s": 3, "the rest": 6}}, "ground_state": {"method": "r²SCAN+rVV10", "program": "our DFT code", "energy_above_hull_meV_per_atom": 183, "magnetic_order": "none"}, "notes_on_the_results": {"notes": ["The remaining notes are on the crystal's structure and ground state.", "Its volume ends 8% smaller than in the measured structure from which it began. The calculation leaves out thermal and zero-point expansion.", "Another structure of this formula, a measured one (COD 2022053) in space group C2/m, made of separate C₆H₈O₂ molecules, lies 50 meV per atom below the crystal."]}, "run_times": {"this_property": ["Our DFT code, r²SCAN+rVV10 single point with density of states (32 atoms, 100 k-points, 800-point k-mesh for the density of states): 61 s on 16 vCPUs (AMD EPYC)."]}}